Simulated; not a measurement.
{"formula": "ZrSiO4", "space_group": "I4_1/amd", "property": "point defect", "of": {"defect": "Cl on O's site"}, "method": {"name": "r²SCAN supercell at one k-point, searched from several starting structures in PBEsol, corrected for its size, and set against HSE06's band edges, with the energies of the states that are stable or nearly so from a larger supercell of 252 atoms", "program": "VASP 6.6.1, with our DFT code for the band edges and the permittivity, and pydefect 0.10.1 for the correction", "known_error": "Twenty donors' levels were 0.15 eV from measured ones on average, but the seven deeper than 0.1 eV were 0.4 off and the worst 1.4; formation energies were 0.5 eV off for Schottky and Frenkel pairs, nearly all in halides, and a like calculation of neutral oxygen vacancies was 0.8 eV off; those tests had no larger supercell."}, "notes": ["Charges from +1 to −1 were calculated, in a supercell of 96 atoms whose images lie 11.1 Å apart. There, at one mean-value k-point, away from Γ, VASP relaxed nine defect structures with PBEsol, and then, with r²SCAN, the best at each charge that the defect held. A relaxation stops, often at its first step in the second functional, once it is predicted to gain under 4 meV more in the first or 8 meV in the second, and that gain is counted. One that runs out of steps may have up to 50 meV left. The size correction (after Kumagai and Oba) uses a static permittivity of 11.9 to 12.6 by axis.", "The remaining notes are on the crystal's structure and ground state.", "The gap in r²SCAN is typically 20 to 30% too narrow, by our tests."], "caution": "Some of these results are doubtful; see the notes after them.", "structure": {"origin_choice": 2, "cell": {"a": 6.624, "c": 5.989}, "sites": [["Zr", "4a", 0, 0.75, 0.125], ["Si", "4b", 0, 0.25, 0.375], ["O", "16h", 0, 0.066, 0.1959]], "relaxed_in": "r²SCAN", "starting_structure": "a measured one from the Crystallography Open Database"}, "values": {"host_band_gap_eV": 6.45, "stable_charges": [1, -1], "transition_levels": [{"charges": "+1/-1", "above_valence_band_eV": 5.0, "below_conduction_band_eV": 1.45}], "formation_energy_with_fermi_level_at_valence_band_top_eV": {"+1": -1.11, "0": 4.19, "-1": 8.89}, "formation_energy_with_fermi_level_in_mid_gap_eV": 2.11, "growth_for_these_energies": {"favours_the_defect": "most", "chemical_potentials_from_elements_at_0_K_eV": {"Cl": -2.03, "O": -4.53}, "in_equilibrium_with": ["elemental Si", "solid ZrCl₄ from the Materials Project"]}, "capture_of_a_carrier": {"charge_before": -1, "captures": "hole", "zero_phonon_line_eV": 4.7, "relaxation_energy_eV": 1.6, "mean_phonon_energy_meV": 82, "huang_rhys_factor": 19.6, "classical_barrier_to_nonradiative_capture_eV": 1.5, "emission_peak_if_radiative_eV": 3.1, "emission_width_at_300_K_eV": 0.89}}, "ground_state": {"method": "r²SCAN", "program": "our DFT code", "energy_above_hull_meV_per_atom": 0, "magnetic_order": "none"}, "notes_on_the_results": {"notes": ["Aligned by the mean electrostatic potential, HSE06's valence-band top lies 0.81 eV below r²SCAN's, and its conduction-band bottom 0.40 eV above r²SCAN's, whose gap is 5.23 eV with the supercell's settings. Unless it is said below, a deep level stays put while those edges move, so its depth changes by that edge's shift.", "With r²SCAN, VASP also relaxed the states that are stable or nearly so in a larger supercell, of 252 atoms whose images lie 14.5 Å apart, and corrected them likewise. That changed their energies by −0.08 eV at +1, −0.10 eV at 0 and −0.08 eV at −1. The results include those changes, while the structures, the relaxation that follows a capture and any other state's energy are the first cell's. Counting from the valence-band top, the first cell alone gave (+1/−1) at 5.00 eV.", "The level (+1/−1) takes more than one electron at once (negative U), and there the charge 0 lies 0.30 eV higher.", "At a charge of +1, it has 1 Si at 2.04 Å and 2 Zr at 2.43 to 2.57 Å, where O had 1 Si at 1.62 Å and 2 Zr at 2.14 to 2.28 Å. At a charge of −1, it has 2 Zr at 2.36 to 2.54 Å, 6 O at 2.58 to 2.83 Å and 1 Si at 2.65 Å, where O had 1 Si at 1.62 Å, 2 Zr at 2.14 to 2.28 Å and 6 O at 2.44 to 2.85 Å, and one Si atom has moved 1.1 Å away from the defect's site.", "At a charge of −1 the defect can capture a hole from the valence-band top, which frees 4.70 eV. The atoms then move, by 2.1 amu^½ Å in mass-weighted distance, and give 1.60 eV to phonons, so the emission peaks at 3.10 eV. Of that relaxation, 0.28 eV is the correction for the cell's size, mostly for the ions' polarisation beyond it. The motion and its forces are only those within the cell. By the forces that set off that motion, the phonons' mean energy is 82 meV, and so the Huang–Rhys factor is 20. That makes the band 0.85 eV wide at half its height in the cold, and 0.89 eV at 300 K. The two states' parabolas cross 1.5 eV up, which is the classical barrier to capture without light. Any error in HSE06's gap passes into these energies. This capture is at the level (0/−1), 4.70 eV above the valence-band top and 1.75 eV below the conduction-band bottom. That isn't among the levels above, since the state at a charge of 0 misses being stable by 0.30 eV where it comes nearest. In that state, with one unpaired electron and 35% of the atoms' spin on one Si, it has 2 Zr at 2.38 to 2.55 Å, 1 Si at 2.45 Å and 6 O at 2.58 to 2.84 Å, where O had 1 Si at 1.62 Å, 2 Zr at 2.14 to 2.28 Å and 6 O at 2.44 to 2.85 Å, and one Si atom has moved 1.0 Å away from the defect's site. Stiff modes rule the phonons' mean energy, so the Huang–Rhys factor is a lower bound. The hole is taken from its band's edge, though by this method it first traps itself in this crystal, by 0.32 eV, which would lower the zero-phonon line by as much. In our tests in GaN, this method's emission peaks were 0.15 to 0.9 eV too low.", "Cl₂ and O₂ are taken as no richer than at 1000 K and 1 bar, and all else is at 0 K. With the Fermi level less than 1.11 eV above the valence-band top its energy is below zero, so it would form until it had pushed the Fermi level back.", "Only the nearest neighbours are listed, so longer bonds may be left out. HSE06 often makes so wide a gap too narrow, by a few tenths of an eV or, in the widest, by over 2 eV, so levels may lie further from one edge or both than is given, and one just inside the true gap may be missed. The edges' error also passes into the formation energies of charged states, and of those with a shallow or localised carrier."]}, "run_times": {"this_property": ["Our DFT code, r²SCAN single point (12 atoms, 4×4×4 k-mesh): 5 s on 4 vCPUs (AMD EPYC).", "Our DFT code, HSE06 single point with band energies (12 atoms, 45 k-points, bands at 5 k-points): 21 s on 16 vCPUs (AMD EPYC).", "Our DFT code, r²SCAN single point with band energies (12 atoms, 192 k-points, bands at 4 k-points): 8 s on 4 vCPUs (AMD EPYC).", "Our DFT code, r²SCAN DFPT Γ-point phonons, permittivity and Born charges with their ground state (12 atoms, 4×4×4 k-mesh, further k-points of its own for the field's response): 8 s on 16 vCPUs (AMD EPYC).", "pydefect, finite-size charge corrections, 14 runs: 2 to 3 s each on 4 vCPUs, summing to 31 s.", "Its runs, timed or not, include those on the perfect crystal, and any on an element, but not those behind its hull of competing phases."]}}